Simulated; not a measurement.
{"formula": "CHO", "space_group": "P-1", "property": "orbital make-up of the electronic states", "method": {"name": "r²SCAN+rVV10, with Löwdin's projections of the states", "program": "our DFT code", "known_error": "In our tests on 61 crystals, our DFT code and VASP agreed within 0.05 eV on a centre and 1 point on a share nine times in ten, but another choice of orbitals often changes a share by 10 to 60% of itself, and typically moves a centre by 0.1 eV, or by 0.3 for an early metal's d and 0.7 for a metal's p."}, "notes": ["Our DFT code projects the states on free atoms' orbitals, made orthogonal by Löwdin's method, and our own script averages over energy, so counts and shares are approximate.", "A shell's centre is the mean energy of the middle 80% of its filled states, over all its element's atoms, and its marks are the means around their 10% and 90% points. Its count includes its share of the bonds, so a formally empty shell has one too.", "What a shell has below the lowest energy that is counted, as in the 2s bands of N, O and F, is left out, so its count can be short.", "Energies are from the valence-band top, and states are counted down to −12 eV. A shell may have gaps between its marks, so its centre is a mean and needn't be a level. Weight in a distant band can pull a mark far out, and the centre too.", "The shares of the highest filled and the lowest empty state are means over any states that are degenerate with them. Those within 0.3 eV can differ, since a flatter band nearby can outweigh that state.", "The rest of the states lies in shells that aren't named, such as most elements' outer s, or in no orbital, as between the atoms.", "The remaining notes are on the crystal's structure and ground state.", "In a crystal of molecules, the gap in r²SCAN+rVV10 was typically 35 to 45% narrower than by G₀W₀ in our tests."], "structure": {"cell": {"a": 5.584, "b": 5.993, "c": 8.981, "alpha": 71.59, "beta": 88.34, "gamma": 70.83}, "sites": [["C", "2i", 0.0213, 0.0621, 0.3378], ["C", "2i", 0.023, 0.1559, 0.1626], ["C", "2i", 0.1149, 0.0959, 0.5888], ["C", "2i", 0.1371, 0.1556, 0.4272], ["C", "2i", 0.2208, 0.2154, 0.6802], ["H", "2i", 0.2417, 0.2791, 0.371], ["H", "2i", 0.2278, 0.1685, -0.0082], ["H", "2i", 0.2937, 0.6143, 0.1407], ["H", "2i", 0.4655, 0.3785, 0.6844], ["H", "2i", 0.4332, 0.58, 0.8332], ["O", "2i", 0.1374, 0.2327, 0.8062], ["O", "2i", 0.1735, 0.7132, 0.9221], ["O", "2i", 0.2489, 0.0999, 0.1094], ["O", "2i", 0.3946, 0.3037, 0.6132], ["O", "2i", 0.4308, 0.5057, 0.2217]], "relaxed_in": "r²SCAN+rVV10", "starting_structure": "a measured one from the Crystallography Open Database"}, "values": {"filled_shells": {"C 2p": {"electrons_per_atom": 2.4, "centre_eV": -4.83, "lower_mark_eV": -9.8, "upper_mark_eV": -0.5}, "H 1s": {"electrons_per_atom": 0.4, "centre_eV": -6.57, "lower_mark_eV": -9.9, "upper_mark_eV": -3.1}, "O 2p": {"electrons_per_atom": 4.7, "centre_eV": -3.48, "lower_mark_eV": -7.9, "upper_mark_eV": -0.7}}, "shares_within_0.3_eV_of_the_valence_band_top_percent": {"C 2p": 50, "O 2p": 48, "the rest": 1}, "shares_within_0.3_eV_of_the_conduction_band_bottom_percent": {"C 2p": 73, "O 2p": 22, "H 1s": 1, "the rest": 4}, "shares_of_the_highest_filled_state_percent": {"O 2p": 52, "C 2p": 46, "the rest": 1}, "shares_of_the_lowest_empty_state_percent": {"C 2p": 74, "O 2p": 21, "H 1s": 1, "the rest": 4}}, "ground_state": {"method": "r²SCAN+rVV10", "program": "our DFT code", "energy_above_hull_meV_per_atom": 108, "magnetic_order": "none"}, "notes_on_the_results": {"notes": ["The remaining notes are on the crystal's structure and ground state.", "Its volume ends 7% smaller and its cell's b ends 6% shorter than in the measured structure from which it began. The calculation leaves out thermal and zero-point expansion."]}, "run_times": {"this_property": ["Our DFT code, r²SCAN+rVV10 single point with density of states (30 atoms, 75 k-points, 847-point k-mesh for the density of states): 87 s on 16 vCPUs (Intel Xeon)."]}}